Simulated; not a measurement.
{"formula": "SrLaCrO4", "space_group": "I4mm", "property": "lattice thermal conductivity", "of": {"temperature_K": 600}, "method": {"name": "the phonons' Boltzmann equation with three-phonon, four-phonon and isotope scattering but none by spins, and wave-like tunnelling between branches, on forces from r²SCAN+U", "program": "The DFT code, phono3py 4.13 and FourPhonon 1.3, with our own scripts for the force constants", "known_error": "In our test of r²SCAN near 300 K on 7 crystals with such strongly damped phonons, it was typically a factor of 1.4 from the measured value, and mostly too low. None of those was a metal or a magnet, or held hydrogen."}, "notes": ["The crystal is taken as perfectly ordered, and any mixing of its elements on one kind of site, as in a solid solution, would usually lower the conductivity, and greatly if their masses differ widely.", "The conductivity is a mean over directions, for the perfect lattice as it is at 0 K, whether or not that survives to this temperature.", "The force constants were fitted to the forces in 72 randomly displaced supercells, with Born charges found by perturbation theory with PBEsol+U, on the crystal as relaxed in that, with a U of 2.8 eV on Cr.", "The strongest bonds set the cubic forces' share, which says little of a loosely held atom.", "The carriers' medians are weighted by the heat that each mode carries, and that of the free path needn't be the product of the other two. These medians follow whichever modes still carry the heat, so more scattering can raise them.", "Branches are counted from the lowest at each wavevector.", "The phonons' mesh has 1,690 wavevectors, and a listed mode's share of the heat is that of all its equivalent wavevectors together. The modes nearest Γ also stand for the longer waves that the mesh misses, so their shares, and those of the lowest frequencies, depend on the mesh. The four-phonon rates are sampled at random, so the lifetime and share of a mode that is scattered mostly that way can be far off.", "Tunnelling between branches is in the conductivity, and is left out of the shares of the heat and of the medians.", "An element's sites are numbered in the order in which the structure lists them.", "The heat capacity and the diffusivity too are the vibrations' alone.", "Wavevectors q are in the reciprocal axes of the conventional cell.", "The remaining notes are on the crystal's structure and ground state.", "In our tests on oxides, the gap in r²SCAN with a U missed measured ones by 0.5 eV on average, and was about as often too wide as too narrow.", "r²SCAN+U can choose the wrong magnetic order, or give one to a crystal that really has none."], "caution": "Some of these results are doubtful; see the notes after them.", "structure": {"cell": {"a": 3.871, "c": 12.416}, "sites": [["Sr", "2a", 0, 0, 0], ["La", "2a", 0, 0, 0.2824], ["Cr", "2a", 0, 0, 0.6387], ["O", "2a", 0, 0, 0.4724], ["O", "2a", 0, 0, 0.804], ["O", "4b", 0, 0.5, 0.1458]], "relaxed_in": "r²SCAN+U (U = 1 eV on Cr)", "starting_structure": "a calculated one, made by putting other elements into a structure from the Materials Project or the Crystallography Open Database and relaxing it with the learned potential PET-OMat"}, "values": {"conductivity_W_per_m_K": 3.1, "conductivity_by_axis_W_per_m_K": {"a": 3.1, "b": 3.1, "c": 3.0}, "isotopically_pure_conductivity_W_per_m_K": 3.1, "conductivity_in_100_nm_grains_W_per_m_K": 2.5, "conductivity_by_axis_within_one_100_nm_grain_W_per_m_K": {"a": 2.5, "b": 2.5, "c": 2.3}, "frequency_below_which_heat_is_carried_in_100_nm_grains_cm-1": {"50%": 96, "90%": 398}, "percent_of_heat_by_the_lowest_three_branches_in_100_nm_grains": 54, "lattice_thermal_diffusivity_mm2_per_s": 1.0, "isochoric_heat_capacity_MJ_per_m3_K": 2.94, "heat_carriers": {"median_free_path_nm": 13, "median_speed_km_per_s": 3.5, "median_lifetime_ps": 3.3, "percent_of_heat_capacity_that_carries_half_the_heat": 0.64}, "frequency_below_which_heat_is_carried_cm-1": {"50%": 68, "90%": 377}, "percent_of_heat_by_frequency_cm-1": {"0 to 50": 34, "50 to 100": 29, "100 to 150": 9, "150 to 200": 5, "200 to 250": 5, "250 to 300": 3, "300 to 350": 2, "350 to 400": 6, "400 to 450": 2, "over 450": 5}, "percent_of_heat_by_branch": {"1": 16, "2": 26, "3": 23, "4": 2, "5": 7, "6": 1, "7 to 21": 26}, "modes_that_carry_the_most_heat": [{"branch": 3, "at": "q = (1/13, 0, 0)", "equivalent_wavevectors": 4, "frequency_cm-1": 45, "speed_km_per_s": 6.6, "lifetime_ps": 17, "percent_of_heat": 6.2}, {"branch": 3, "at": "q = (1/13, 0, 1/5)", "equivalent_wavevectors": 8, "frequency_cm-1": 57, "speed_km_per_s": 6.5, "lifetime_ps": 11, "percent_of_heat": 5.8}, {"branch": 2, "at": "q = (1/13, 0, 0)", "equivalent_wavevectors": 4, "frequency_cm-1": 24, "speed_km_per_s": 3.6, "lifetime_ps": 36, "percent_of_heat": 3.9}, {"branch": 2, "at": "q = (1/13, 0, 1/5)", "equivalent_wavevectors": 8, "frequency_cm-1": 34, "speed_km_per_s": 3.9, "lifetime_ps": 15, "percent_of_heat": 2.9}, {"branch": 3, "at": "q = (0, 0, 1/5)", "equivalent_wavevectors": 2, "frequency_cm-1": 37, "speed_km_per_s": 6.9, "lifetime_ps": 18, "percent_of_heat": 2.6}, {"branch": 1, "at": "q = (0, 0, 1/5)", "equivalent_wavevectors": 2, "frequency_cm-1": 19, "speed_km_per_s": 3.5, "lifetime_ps": 65, "percent_of_heat": 2.5}, {"branch": 2, "at": "q = (0, 0, 1/5)", "equivalent_wavevectors": 2, "frequency_cm-1": 19, "speed_km_per_s": 3.5, "lifetime_ps": 65, "percent_of_heat": 2.5}, {"branch": 2, "at": "q = (1/13, 1/13, 1/5)", "equivalent_wavevectors": 8, "frequency_cm-1": 44, "speed_km_per_s": 3.8, "lifetime_ps": 12, "percent_of_heat": 2.0}], "heat_capacity_weighted_anharmonic_linewidth_percent_of_frequency": 6.8, "cubic_forces_at_classical_thermal_displacements_percent_of_harmonic": 18, "four_phonon_percent_of_heat_carrying_phonons_scattering": 17, "tunnelling_percent_of_conductivity": 17}, "ground_state": {"method": "r²SCAN+U", "program": "dft", "energy_above_hull_meV_per_atom": 0, "magnetic_order": "antiferromagnetic"}, "notes_on_the_results": {"notes": ["The forces are those of the antiferromagnetic state that was calculated, at 0 K. Its spins then have less symmetry than the crystal, so the fit averages the force constants over their domains, and misses the harmonic forces by 0.9%. Heat that the spins carry is left out, and so is their scattering of phonons. That scattering would lower the lattice's part, above all where the spins are disordered. In our test at 300 K, MnF₂, MnO and MnTe, and NiO and Fe₂O₃ with a U, came out at 0.7 to 1.4 times their measured conductivities, but Cr₂O₃ at 3.4 times.", "The conductivity would be 19% higher without four-phonon scattering, and 1% lower in the relaxation-time approximation.", "Our own correction for the longest sound waves, which phono3py's mesh samples poorly, gives 12% of the conductivity.", "The grains' walls are taken to scatter every phonon. The conductivity in grains includes 0.52 W/(m K) of tunnelling, which was calculated again with the walls' scattering added to the modes' widths. The values by axis within one grain include tunnelling.", "Tunnelling isn't calculated again for the mean values without four-phonon scattering and with one isotope of each element, but is held at 0.52 W/(m K).", "By the fitted force constants, the lowest optical mode at Γ is 105 cm⁻¹, moving the atoms mostly perpendicular to c, with 51% of its kinetic energy on La and 40% on Sr; and the lowest mode of the waves that double the cell, at q = (1/2, 1/2, 0), is 55 cm⁻¹, moving the atoms mostly perpendicular to c, with 58% of its kinetic energy on O (31% on O2 and 16% on O3) and 38% on La. A mode can be low because its atoms are heavy, so these shares needn't show which atom is held most loosely.", "At 600 K its phonons are strongly damped. Heat then also shifts their frequencies, which is left out, and can change the value by a third or more.", "A separate calculation of its harmonic spectrum, by frozen waves, found no imaginary mode at its own wavevectors."]}, "run_times": {"this_property": ["Drawing of randomly displaced supercells: 2 s on 4 vCPUs (AMD EPYC).", "r²SCAN+U single point, 76 runs (spin-polarised): from 11 s (70 atoms, 2 k-points) to 48 s (70 atoms, 12 k-points) on 16 vCPUs (AMD EPYC), summing to 23 min.", "PBEsol+U single point, 2 runs (14 atoms, spin-polarised): 13 s (75 k-points) and 18 s (200 k-points) on 4 vCPUs (AMD EPYC).", "PBEsol+U relaxation (14 atoms, 75 k-points, spin-polarised, 6 steps): 12 s on 16 vCPUs (AMD EPYC).", "PBEsol+U single point with band energies (14 atoms, 200 k-points, bands at 63 k-points, spin-polarised): 16 s on 16 vCPUs (AMD EPYC).", "PBEsol+U single point with band energies (14 atoms, 200 k-points, bands at 9 k-points, spin-polarised): 25 s on 4 vCPUs (AMD EPYC).", "PBEsol+U DFPT permittivity and Born charges with their ground state (14 atoms, 96 k-points, further k-points of its own for the field's response, spin-polarised): 36 s on 16 vCPUs (AMD EPYC).", "phono3py and FourPhonon, phonon Boltzmann transport with three-phonon scattering and randomly sampled four-phonon processes, after a fit of force constants to given forces (7 atoms, 1,690 three-phonon q-points): 4.9 min on 16 vCPUs (AMD EPYC).", "Together these used 7.9 vCPU-hours."]}}